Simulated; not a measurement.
{"formula": "Cs2KMnF6", "space_group": "I4/mmm", "property": "relaxed structure and ground state", "method": {"name": "HSEsol", "program": "dft", "in_general": "The crystal is relaxed with density functional theory in a plane-wave PAW code, using HSEsol, a hybrid of PBEsol with a quarter of exact exchange at short range, with spin. DFT starts from a learned potential's guess (PET-MAD or PET-OMat) where that lies near the starting structure, and from the starting structure too where the guess goes far. A few collinear magnetic orders are tried wherever a moment survives, and the relaxation keeps the starting symmetry unless such an order lowers it. All this is at 0 K, for perfectly ordered crystals, without zero-point energy, spin–orbit coupling, a Hubbard U or long-range dispersion forces. Here r²SCAN relaxes each crystal first and searches its magnetic orders. HSEsol then relaxes it again on a coarser k-mesh, and its energy is corrected to the usual mesh by the change that r²SCAN shows between the two. In HSE06, where we tested it, that leaves an error of about 2 meV per atom in an insulator, and up to 20 in a metal. Where both functionals give a crystal no moments and a gap of over 0.15 eV, and r²SCAN shows that the coarser mesh displaces its structure, that is corrected in the same way.", "caveats": ["HSEsol keeps HSE06's screening length, which HSE06's authors chose partly by its agreement with 13 solids' measured band gaps, and this crystal may have been among them."]}, "values": {"volume_Å3_per_atom": 18.0, "density_g_per_cm3": 4.37, "formation_energy_eV_per_atom": -2.931, "band_gap_eV": 3.62, "least_direct_gap_eV": 3.65, "magnetic_order": "ferromagnetic", "net_spin_moment_μB_per_formula_unit": 4.0, "largest_atomic_spin_moment_μB": 3.27}, "structure": {"cell": {"a": 6.235, "c": 9.261}, "sites": [["Cs", "4d", 0, 0.5, 0.25], ["K", "2a", 0, 0, 0], ["Mn", "2b", 0, 0, 0.5], ["F", "4e", 0, 0, 0.2747], ["F", "8h", 0.29, 0.29, 0]], "relaxed_in": "HSEsol", "starting_structure": "a calculated one from the Materials Project", "before_relaxation": {"space_group": "Fm-3m", "cell": {"a": 9.218}, "sites": [["Cs", "8c", 0.25, 0.25, 0.25], ["K", "4a", 0, 0, 0], ["Mn", "4b", 0.5, 0.5, 0.5], ["F", "24e", 0.2842, 0, 0]]}}, "notes_on_the_results": {"notes": ["Relaxed Cs₂KMnF₆: space group I4/mmm, 10 atoms in the primitive cell, 18.00 Å³ per atom, 4.37 g/cm³", "The crystal began in space group Fm-3m with 10 atoms in the primitive cell, and lost some of that symmetry.", "Neighbours: Cs has 12 F (4 at 3.13 and 8 at 3.22 Å) [distorted CsF₁₂ cuboctahedron]. K has 6 F (2 at 2.54 and 4 at 2.56 Å) [KF₆ octahedron]. Mn has 6 F (4 at 1.85 and 2 at 2.09 Å) [MnF₆ octahedron, uneven bonds]. F1 has 1 Mn at 2.09 Å, 1 K at 2.54 Å and 4 Cs at 3.13 Å. F2 has 1 Mn at 1.85 Å, 1 K at 2.56 Å and 4 Cs at 3.22 Å. The shortest Cs–K distance is 3.88 Å and Cs–Mn 3.88 Å.", "Formation energy: −2.931 eV per atom, from bcc Cs (space group Im-3m), bcc K (space group Im-3m), antiferromagnetic δ-Mn (space group Im-3m, not its usual form) and F₂ molecules.", "Magnetism: undecided, since HSEsol can't rank its best parallel and opposed orders. The results here are for the one that is ferromagnetic, with a net moment of 4.00 μB per formula unit (μ₀M = 0.259 T). The moments within atomic spheres, whose radii are about 0.4 of each atom's shortest bond and so grow with it, are Mn 3.27, F1 0.06 μB. r²SCAN searched the magnetic orders from seven collinear starts, and its best with opposed spins was then relaxed in HSEsol too. In HSEsol that lies within 0.1 meV per Mn of parallel spins, which is too little to rank them. In r²SCAN itself, the best order with opposed spins lies within 0.1 meV per Mn of parallel spins.", "r²SCAN had relaxed the crystal to 18.44 Å³ per atom.", "Band gap (HSEsol): 3.62 eV, indirect, from the zone-boundary point k = (0.5, 0, 0.5) to the zone-boundary point k = (0.5, 0.5, 0). Both edges belong to the majority spin. The least direct gap within one spin is 3.65 eV, at the zone-boundary point k = (0.5, 0.5, 0.5). On this structure r²SCAN's gap is 1.24 eV, and its least direct gap within one spin is 1.26 eV. Here k is in the reciprocal axes of the conventional cell."]}, "run_times": {"this_calculation": ["The learned potential PET-OMat, first guess at the structure, which DFT may not use (10 atoms): 10 s on 4 vCPUs (Intel Xeon).", "r²SCAN single point, 16 runs (spin-polarised): from 5 s (10 atoms, 4×4×4 k-mesh) to 14 s (20 atoms, 64 k-points, light settings) on 4 vCPUs (AMD EPYC), summing to 2.0 min.", "r²SCAN single point, 4 runs (20 atoms, 100 k-points, spin-polarised): 9 to 13 s each on 16 vCPUs (AMD EPYC), summing to 42 s.", "r²SCAN relaxation, 3 runs (spin-polarised): from 6 s (10 atoms, 6×6×6 k-mesh, 5 steps) to 24 s (20 atoms, 64 k-points, 9 steps) on 16 vCPUs, summing to 38 s.", "HSEsol single point, 4 runs (20 atoms, 16 k-points, spin-polarised): 73 s to 3.3 min each on 16 vCPUs, summing to 9.2 min.", "PBEsol+U single point, 4 runs (20 atoms, 8 k-points, spin-polarised): 5 to 6 s each on 4 vCPUs (AMD EPYC), summing to 21 s.", "PBEsol+U search for the lowest filling of the orbitals, 2 runs (20 atoms, 8 k-points, spin-polarised, light settings): 8 s each on 4 vCPUs (AMD EPYC).", "HSEsol relaxation, 2 runs (20 atoms, 16 k-points, spin-polarised, 5 steps): 4.4 to 4.8 min each on 16 vCPUs (AMD EPYC).", "r²SCAN single point with band energies, 2 runs (10 atoms, 200 k-points, spin-polarised): 6 s (bands at 40 k-points) and 9 s (bands at 61 k-points) on 16 vCPUs (AMD EPYC).", "HSEsol single point with band energies (10 atoms, 75 k-points, bands at 4 k-points, spin-polarised): 73 s on 16 vCPUs (AMD EPYC).", "Together these used 5.9 vCPU-hours."]}}